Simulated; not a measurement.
{"formula": "ZnVSiO5", "space_group": "P-1", "property": "electric field gradients and quadrupole couplings", "method": {"name": "r²SCAN+U (U = 1 eV on V)", "program": "dft", "known_error": "In our tests on 74 crystals, none a known magnet or with a U, 83 quadrupole couplings lay typically 10% from the measured ones, but small ones can be far off, and in four salts with nearly degenerate d orbitals Fe's Mössbauer splittings were mostly 1.6 to 3 times too large."}, "notes": ["The gradients are for atoms at rest. Vzz is the tensor's principal value of largest size. A coupling is the size of eQVzz/h, for the isotope's tabulated quadrupole moment Q (Stone, IAEA, INDC(NDS)-0833, 2021). A site's number counts its element's sites in the structure's order.", "The gradients are those of the magnetic state, whose order, uneven filling of the orbitals or slight distortion can give a site a gradient or an asymmetry that the structure's symmetry forbids. Where it makes a site's atoms differ, the largest is given. An NQR line leaves out the hyperfine field of that order, which would split it.", "The remaining notes are on the crystal's structure and ground state.", "r²SCAN+U can choose the wrong magnetic order, or give one to a crystal that really has none.", "A U can give moments to a compound with one d electron that really has none, as it does the metal SrVO₃, and VO₂, whose ions really pair."], "caution": "Some of these results are doubtful; see the notes after them.", "structure": {"cell": {"a": 5.139, "b": 5.46, "c": 7.087, "alpha": 106.6, "beta": 107.04, "gamma": 101.23}, "sites": [["Zn", "2i", 0.274, 0.6627, 0.2733], ["V", "1a", 0, 0, 0], ["V", "1b", 0, 0, 0.5], ["Si", "2i", 0.3154, 0.6461, 0.7571], ["O", "2i", 0.0818, 0.6514, 0.8727], ["O", "2i", 0.1026, 0.955, 0.2715], ["O", "2i", 0.2389, 0.7682, 0.5719], ["O", "2i", 0.3379, 0.3415, 0.6667], ["O", "2i", 0.3653, 0.1888, 0.0675]], "relaxed_in": "r²SCAN+U (U = 1 eV on V)", "starting_structure": "a calculated one from the Alexandria database"}, "values": {"sites": {"Zn": {"Vzz_1e21_V_per_m2": -7.01, "asymmetry": 0.71, "isotope": "67Zn", "quadrupole_coupling_size_MHz": 20.7, "highest_NQR_line_MHz": 5.74}, "V1": {"Vzz_1e21_V_per_m2": 3.66, "asymmetry": 0.75, "Vzz_axis": "at 82° to its shortest bond (to O)", "isotope": "51V", "quadrupole_coupling_size_MHz": 4.6, "highest_NQR_line_MHz": 0.926}, "V2": {"Vzz_1e21_V_per_m2": -2.62, "asymmetry": 0.29, "Vzz_axis": "at 15° to its shortest bond (to O)", "isotope": "51V", "quadrupole_coupling_size_MHz": 3.3, "highest_NQR_line_MHz": 0.701}, "Si": {"Vzz_1e21_V_per_m2": 1.29, "asymmetry": 0.69}, "O1": {"Vzz_1e21_V_per_m2": -5.59, "asymmetry": 0.54, "isotope": "17O", "quadrupole_coupling_size_MHz": 3.46, "highest_NQR_line_MHz": 0.987}, "O2": {"Vzz_1e21_V_per_m2": -3.38, "asymmetry": 0.64, "isotope": "17O", "quadrupole_coupling_size_MHz": 2.09, "highest_NQR_line_MHz": 0.588}, "O3": {"Vzz_1e21_V_per_m2": 5.88, "asymmetry": 1.0, "isotope": "17O", "quadrupole_coupling_size_MHz": 3.64, "highest_NQR_line_MHz": 0.962}, "O4": {"Vzz_1e21_V_per_m2": -7.72, "asymmetry": 0.2, "isotope": "17O", "quadrupole_coupling_size_MHz": 4.78, "highest_NQR_line_MHz": 1.42}, "O5": {"Vzz_1e21_V_per_m2": 4.85, "asymmetry": 0.44, "isotope": "17O", "quadrupole_coupling_size_MHz": 3.0, "highest_NQR_line_MHz": 0.87}}}, "ground_state": {"method": "r²SCAN+U", "program": "dft", "energy_above_hull_meV_per_atom": 46, "magnetic_order": "ferromagnetic", "kind_of_order_is_decided_in_this_method": false}, "notes_on_the_results": {"notes": ["By Löwdin's projections, V1's d orbitals hold 3.10 electrons, and dxy + dx²−y² − (dxz + dyz)/2 − dz² is −0.19, with z along the axis of Vzz; V2's d orbitals hold 3.10 electrons, and dxy + dx²−y² − (dxz + dyz)/2 − dz² is +0.39, with z along the axis of Vzz. These counts move charge from anions to cations, so they compare only between sites with like neighbours, and to about 0.03 electron. A positive imbalance makes Vzz more positive, but uneven p orbitals, which aren't counted, often outweigh it.", "Where the asymmetry is near 1, Vzz's sign and axis say little.", "The remaining notes are on the crystal's structure and ground state.", "The magnetic order is undecided, since the lowest states are too close to rank with confidence.", "The gap depends on the order: in r²SCAN+U and on the same k-points, another state, with opposed spins and no net moment, has a gap that is 0.11 eV wider.", "The electrons with a U may settle in several states, and this is the lowest that a search found in this cell."]}, "run_times": {"this_property": ["r²SCAN+U single point with electric field gradients (16 atoms, 336 k-points, spin-polarised): 44 s on 16 vCPUs (AMD EPYC).", "r²SCAN+U single point (16 atoms, 336 k-points, spin-polarised): 50 s on 16 vCPUs (AMD EPYC).", "Together these used 25 vCPU-minutes."]}}